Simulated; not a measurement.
{"formula": "Sr4IrZn3", "space_group": "Pmm2", "property": "Bader charges", "method": {"name": "r²SCAN, with Bader's analysis of the density", "program": "our DFT code", "known_error": "In our tests on over 100 crystals, our DFT code's and VASP's mean charges of an element differed by 0.01 e in the median, and by about 0.3 e at most, in perchlorates, where our DFT code's match a calculation with all the electrons."}, "notes": ["Sites are numbered by element in the order of the structure's list, and are given only where an element's atoms differ by 0.05 e or more.", "A Bader charge is not an oxidation state: in a salt it's usually smaller, and in an alloy it also counts how the atoms share the space.", "Our own script averages the atoms' charges, and gives any maximum of the density on a bond between two like atoms of a non-metal or metalloid to those atoms.", "Electrons between the atoms, as in an electride, count as an atom's unless the density has a maximum there.", "The values leave out spin–orbit coupling."], "values": {"mean_charges_e": {"Sr": 1.24, "Ir": -1.97, "Zn": -1.0}, "charges_of_unlike_sites_e": {"Zn1": -1.17, "Zn2": -0.69, "Zn3": -1.15}, "mean_basin_volumes_Å3": {"Sr": 23.5, "Ir": 39.5, "Zn": 34.2}}, "structure": {"cell": {"a": 4.448, "b": 4.578, "c": 11.604}, "sites": [["Sr", "1a", 0, 0, 0], ["Sr", "1b", 0, 0.5, 0.4606], ["Sr", "1c", 0.5, 0, 0.6924], ["Sr", "1d", 0.5, 0.5, 0.1982], ["Ir", "1a", 0, 0, 0.2829], ["Zn", "1b", 0, 0.5, 0.7848], ["Zn", "1c", 0.5, 0, 0.3838], ["Zn", "1d", 0.5, 0.5, 0.8947]], "relaxed_in": "r²SCAN", "starting_structure": "a calculated one from the Alexandria database"}, "ground_state": {"method": "r²SCAN", "program": "our DFT code", "energy_above_hull_meV_per_atom": 27, "magnetic_order": "none"}, "run_times": {"this_property": ["Our DFT code, r²SCAN single point with Bader charges (8 atoms, 384 k-points): 61 s on 4 vCPUs (AMD EPYC)."]}}